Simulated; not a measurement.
{"formula": "Co2TaAl", "space_group": "P4/mmm", "property": "optical response and colour of a metal", "method": {"name": "r²SCAN", "program": "dft", "known_error": "In our tests on 21 metals, its reflectance near 633 nm missed the measured one by 4 percentage points in the median, but by 19 to 28 in copper, TiN and AuAl₂, and in an earlier test by 38 in VN."}, "notes": ["The spectrum is that of independent particles, without local fields or spin–orbit coupling. The free electrons' damping isn't calculated, but taken as 0.1 eV. The transitions between bands are smeared by 0.1 eV, and their lifetimes, which would smooth peaks and dips, are left out.", "A reflectance is a flat surface's at normal incidence, and the colour is that of its mirror reflection in daylight. They and ε are means over polarisations. The film is free-standing and has that mean ε, and the sunlight is AM1.5G. The sphere is far smaller than the wavelength, and a value for a range is a mean over photon energy.", "These are the figures of the magnetic order that is given, and can change much with that order. The plasma energy and colour can be far off if the moments are false.", "The lowest plasmon is taken as the first energy at which ε₁ rises through zero with an ε₂ under 2, or under 5 if that zero is sharp. The strongest peak of energy loss can lie far higher. Over 8 eV ε₁ often grazes zero, so the plasmon can be many eV wide, and another zero could have counted. Its energy hasn't been tested against measurement.", "The remaining notes are on the crystal's structure and ground state.", "r²SCAN puts the magnetic metals Cr, Fe and Co too low in energy beside many of their compounds, so one that has been made can seem unstable, most of all where that element is among its competing phases.", "r²SCAN can give a metal moments that are too large, or that the real one lacks, and can choose the wrong order."], "structure": {"cell": {"a": 2.989, "c": 5.908}, "sites": [["Co", "2g", 0, 0, 0.254], ["Ta", "1c", 0.5, 0.5, 0], ["Al", "1d", 0.5, 0.5, 0.5]], "relaxed_in": "r²SCAN", "starting_structure": "a calculated one from the Open Quantum Materials Database"}, "values": {"unscreened_plasma_energy_of_free_electrons_eV": 4.08, "least_unscreened_plasma_energy_over_polarisations_eV": 3.91, "polarisation_of_plasmon_and_onset": "none, as they are those of the mean ε", "lowest_plasmon_eV": 21.02, "interband_onset_eV": null, "reflectance_percent": {"450 nm": 48, "550 nm": 48, "633 nm": 45, "650 nm": 44}, "permittivity_at_633_nm": {"ε1": 16, "ε2": 15}, "interband_ε2": {"0.5 eV": 28, "0.75 eV": 20, "1 eV": 15, "1.25 eV": 12, "1.5 eV": 15, "2 eV": 16, "3 eV": 19, "5 eV": 13}, "colour_CIELAB": {"L*": 75, "a*": -2, "b*": 0, "C*": 2}, "sunlight_absorbed_by_an_opaque_piece_percent": 51, "daylight_through_a_10_nm_film_percent": 22, "width_of_hyperbolic_range_eV": 0.0, "absorption_of_a_small_sphere_in_water_um2_per_um3": {"400 to 700 nm": 9.1, "700 to 1350 nm": 6.1}, "mean_interband_ε2_from_800_to_2500_nm": 17}, "ground_state": {"method": "r²SCAN", "program": "dft", "energy_above_hull_meV_per_atom": 133, "magnetic_order": "ferromagnetic"}, "notes_on_the_results": {"notes": ["The free electrons' plasma energy is 4.08 eV (4.2 across c and 3.9 along c). The mean ε₁ first rises through zero at 1.02 eV, but with an ε₂ of 17 that is too damped to count as a plasmon. The lowest zero that is sharp, or has little loss, is the plasmon at 21.02 eV.", "Up to 8 eV, the mean ε₂ of the transitions between bands has a local peak of 20 at 2.4 eV. It is already over 1 at 0.3 eV, the lowest energy that is looked at, so no onset is given. A clear window, in which it stays under 1 just above the plasmon, is looked for only where the plasmon lies under 5 eV.", "Between 0.5 and 5 eV, a small sphere of it in water absorbs with its most prominent peak at 1.14 eV, where its cross-section for each volume is 6.8 μm² per μm³ and ε is 3.3 + 14i for the polarisation that absorbs most. By 5 eV that cross-section has risen further, to 37. The sphere's plasmon needs ε₁ near −3.5 and a small ε₂.", "From 4.60 eV to 5.25 eV, ε₁ is negative for one polarisation and positive for another. But to count as hyperbolic it has to be larger in size than ε₂ in both, and no such range is 0.05 eV wide. Within that stretch it comes nearest at 5.08 eV, where ε is 1.4 + 13i across c and −2.3 + 14i along c.", "The remaining notes are on the crystal's structure and ground state.", "The crystal lies 133 meV per atom above another structure of this formula, one from the Materials Project in space group Fm-3m."]}, "run_times": {"this_property": ["r²SCAN single point with independent-particle optics (4 atoms, 4,096 k-points, 61 bands, k·p interpolation between the k-points, spin-polarised): 2.7 min on 4 vCPUs (Intel Xeon)."]}}